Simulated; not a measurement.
{"material": "Mo₀.₂₅W₀.₇₅Se₂ on PtTeSe", "family": "stacked monolayers of transition-metal dichalcogenides", "design": {"first": "PtTeSe", "second": "Mo0.25W0.75Se2"}, "what": "The band offsets of one monolayer on another. The barrier for an electron is the second sheet's conduction edge less the first's, and for a hole the first's valence edge less the second's. Where a sheet's two faces are of different elements, the one named last faces the other sheet. A polar sheet's free structure may be given either way up. No sheet's stability was tested. Structures are Cartesian, in Å.", "method": "Each free sheet is relaxed in r²SCAN+rVV10 within its structure type, after a rough relaxation in PBEsol. Its band edges against the vacuum are HSE06's, with r²SCAN's shift by spin–orbit coupling. A slightly strained common cell, relaxed in r²SCAN+rVV10, adds the dipole that joining makes. It stands for a twisted or incommensurate stack, on which the spacing and binding depend. The sheets' mixing of states and screening of each other are left out, as are excitons, and an alloy is one ordered cell. All is in VASP, without spin polarisation.", "check_against_measurements": {"summary": "Five measured barriers for electrons, all between dichalcogenides of Mo, W or Pt, were missed by 0.07 eV on average, and the difference between two that share a sheet by 0.13 eV, against 0.29 for predicting no change. Three are differences of excitons' energies that neglect their binding, so are probably too small (Baranowski 2017, Catanzaro 2023, Zhao 2024), one is converted from a valence offset (Li 2021, with Goryca 2019's gaps), and the only one from tunnelling spectra was missed by 0.26 eV (Zhang 2025). No polar sheet, no sheet of Zr, Hf or Pd, and no gap or binding energy was checked.", "properties": {"barrier for electrons": {"bar": "missed, with only five measured junctions and four independent changes, where it asks for six of each (their error in a change was 0.13 eV, against 0.29 for predicting none)", "least_change_taken_as_resolved": "0.3 eV"}}, "failed": {"barrier for holes": "an error in a change of 1.12 eV, against a bar of 0.35 and 1.07 for predicting no change, mostly through three doubtful measurements among nine"}}, "caution": "Some of these results are doubtful; see the notes after them.", "first": {"name": "PtTeSe", "formula": "PtTeSe", "structure_type": "octahedra, like CdI₂", "edges_against_the_facing_vacuum_eV": {"r2SCAN": {"valence": -5.848, "conduction": -4.722}, "HSE06": {"valence": -5.997, "conduction": -4.565}, "HSE06_with_spin_orbit_shift": {"valence": -5.727, "conduction": -4.596}}, "edges_in_this_cell's_zone": ["Γ", "0.82 Å⁻¹ from Γ"], "gap_eV": 1.131, "least_direct_gap_eV": 1.656, "vacuum_rise_from_far_to_facing_side_eV": 0.883, "before_relaxing": {"symbols": ["Se", "Pt", "Te"], "cell": [[3.6608, 0.0, 0.0], [-1.8304, 3.170346, 0.0], [0.0, 0.0, 17.188142]], "positions": [[-0.0, 2.113564, 7.0], [0.0, 0.0, 8.444454], [1.8304, 1.056782, 10.188142]]}, "relaxed": {"symbols": ["Se", "Pt", "Te"], "cell": [[3.832608, 0.0, 0.0], [-1.916304, 3.319136, 0.0], [0.0, 0.0, 16.727501]], "positions": [[-0.0, 2.212757, 7.0], [-0.0, 0.0, 8.309944], [1.916304, 1.106379, 9.727501]]}}, "second": {"name": "Mo0.25W0.75Se2", "formula": "MoW3Se8", "structure_type": "trigonal prisms, with the metals ordered in a 2×2 cell", "edges_against_the_facing_vacuum_eV": {"r2SCAN": {"valence": -5.37, "conduction": -3.743}, "HSE06": {"valence": -5.562, "conduction": -3.591}, "HSE06_with_spin_orbit_shift": {"valence": -5.36, "conduction": -3.618}}, "edges_in_this_cell's_zone": ["K", "K"], "gap_eV": 1.741, "least_direct_gap_eV": 1.741, "vacuum_rise_from_far_to_facing_side_eV": -0.0, "before_relaxing": {"symbols": ["Se", "Mo", "Se", "Se", "W", "Se", "Se", "W", "Se", "Se", "W", "Se"], "cell": [[6.7072, 0.0, 0.0], [-3.3536, 5.808606, 0.0], [0.0, 0.0, 17.349461]], "positions": [[-0.0, 1.936202, 7.0], [0.0, 0.0, 8.674731], [-0.0, 1.936202, 10.349461], [-1.6768, 4.840505, 7.0], [-1.6768, 2.904303, 8.674731], [-1.6768, 4.840505, 10.349461], [3.3536, 1.936202, 7.0], [3.3536, 0.0, 8.674731], [3.3536, 1.936202, 10.349461], [1.6768, 4.840505, 7.0], [1.6768, 2.904303, 8.674731], [1.6768, 4.840505, 10.349461]]}, "relaxed": {"symbols": ["Se", "Mo", "Se", "Se", "W", "Se", "Se", "W", "Se", "Se", "W", "Se"], "cell": [[6.612208, 0.0, 0.0], [-3.306104, 5.72634, 0.0], [0.0, 0.0, 17.330514]], "positions": [[-0.0, 1.909514, 7.0], [-0.0, 0.0, 8.665257], [-0.0, 1.909514, 10.330514], [-1.652416, 4.771583, 7.0], [-1.647469, 2.866394, 8.665257], [-1.652416, 4.771583, 10.330514], [3.306104, 1.90878, 7.003111], [-0.0, 5.719893, 8.665257], [3.306104, 1.90878, 10.327403], [1.652416, 4.771583, 7.0], [1.647469, 2.866394, 8.665257], [1.652416, 4.771583, 10.330514]]}}, "alignment": "type II, with electrons in PtTeSe and holes in Mo₀.₂₅W₀.₇₅Se₂, 0.87 eV apart", "barriers_from_first_into_second_eV": {"electron": 0.868, "hole": -0.258}, "stack": {"principal_strains": [[-0.0213, -0.0213], [0.0227, 0.0227]], "spacing_A": 3.444, "rigid_binding_meV_per_A2": 16.09, "rise_of_second_sheet_by_the_dipole_eV": -0.109, "before_relaxing": {"symbols": ["Se", "Pt", "Te", "Se", "Pt", "Te", "Se", "Pt", "Te", "Se", "Pt", "Te", "Se", "Pt", "Te", "Se", "Pt", "Te", "Se", "Pt", "Te", "Se", "Pt", "Te", "Se", "Pt", "Te", "Se", "Pt", "Te", "Se", "Pt", "Te", "Se", "Pt", "Te", "Se", "Pt", "Te", "Se", "Mo", "Se", "Se", "W", "Se", "Se", "W", "Se", "Se", "W", "Se", "Se", "Mo", "Se", "Se", "W", "Se", "Se", "W", "Se", "Se", "W", "Se", "Se", "Mo", "Se", "Se", "W", "Se", "Se", "W", "Se", "Se", "W", "Se", "Se", "Mo", "Se", "Se", "W", "Se", "Se", "W", "Se", "Se", "W", "Se"], "cell": [[13.524804, 0.0, 0.0], [6.762402, 11.712824, 0.0], [0.0, 0.0, 23.334015]], "positions": [[11.96425, 9.310194, 9.727501], [10.403696, 10.811838, 8.417557], [9.883511, 8.709536, 7.0], [15.605543, 8.409207, 9.727501], [14.044989, 9.910851, 8.417557], [13.524805, 7.808549, 7.0], [5.722032, 7.508221, 9.727501], [17.686283, 9.009865, 8.417557], [17.166098, 6.907563, 7.0], [9.363326, 6.607234, 9.727501], [7.802772, 8.108878, 8.417557], [7.282587, 6.006576, 7.0], [13.004619, 5.706248, 9.727501], [11.444065, 7.207892, 8.417557], [10.923881, 5.10559, 7.0], [3.121108, 4.805261, 9.727501], [15.085359, 6.306905, 8.417557], [14.565174, 4.204603, 7.0], [6.762402, 3.904275, 9.727501], [5.201848, 5.405919, 8.417557], [4.681663, 3.303617, 7.0], [10.403696, 3.003289, 9.727501], [8.843141, 4.504932, 8.417557], [8.322957, 2.40263, 7.0], [14.044989, 2.102302, 9.727501], [12.484435, 3.603946, 8.417557], [11.96425, 1.501644, 7.0], [4.161478, 1.201316, 9.727501], [2.600924, 2.702959, 8.417557], [2.080739, 0.600657, 7.0], [7.802772, 0.300329, 9.727501], [6.242217, 1.801973, 8.417557], [12.484435, 11.412495, 7.0], [18.206467, 11.112167, 9.727501], [9.883511, 0.900986, 8.417557], [16.125729, 10.511509, 7.0], [8.322956, 10.21118, 9.727501], [0.0, 0.0, 8.417557], [6.242218, 9.610522, 7.0], [5.382452, 5.049968, 16.334015], [3.691201, 6.026412, 14.668758], [5.382452, 5.049968, 13.003501], [8.762352, 5.049968, 16.334015], [7.072403, 6.019819, 14.668758], [8.762352, 5.049968, 13.003501], [3.691201, 2.122137, 16.330904], [8.757293, 3.101503, 14.668758], [3.691201, 2.122137, 13.006612], [7.072402, 2.122888, 16.334015], [5.387512, 3.101502, 14.668758], [7.072402, 2.122888, 13.003501], [12.144854, 5.049968, 16.334015], [10.453603, 6.026412, 14.668758], [12.144854, 5.049968, 13.003501], [15.524755, 5.049968, 16.334015], [13.834805, 6.019819, 14.668758], [15.524755, 5.049968, 13.003501], [10.453603, 2.122137, 16.330904], [15.519695, 3.101503, 14.668758], [10.453603, 2.122137, 13.006612], [13.834805, 2.122888, 16.334015], [12.149914, 3.101502, 14.668758], [13.834805, 2.122888, 13.003501], [8.763653, 10.90638, 16.334015], [0.31, 0.17, 14.668758], [8.763653, 10.90638, 13.003501], [12.143554, 10.90638, 16.334015], [10.453604, 11.876231, 14.668758], [12.143554, 10.90638, 13.003501], [7.072402, 7.97855, 16.330904], [12.138494, 8.957915, 14.668758], [7.072402, 7.97855, 13.006612], [10.453603, 7.979301, 16.334015], [8.768713, 8.957914, 14.668758], [10.453603, 7.979301, 13.003501], [15.526055, 10.90638, 16.334015], [7.072402, 0.17, 14.668758], [15.526055, 10.90638, 13.003501], [18.905956, 10.90638, 16.334015], [17.216006, 11.876231, 14.668758], [18.905956, 10.90638, 13.003501], [13.834804, 7.97855, 16.330904], [18.900896, 8.957915, 14.668758], [13.834804, 7.97855, 13.006612], [17.216006, 7.979301, 16.334015], [15.531115, 8.957914, 14.668758], [17.216006, 7.979301, 13.003501]]}, "relaxed": {"symbols": ["Se", "Pt", "Te", "Se", "Pt", "Te", "Se", "Pt", "Te", "Se", "Pt", "Te", "Se", "Pt", "Te", "Se", "Pt", "Te", "Se", "Pt", "Te", "Se", "Pt", "Te", "Se", "Pt", "Te", "Se", "Pt", "Te", "Se", "Pt", "Te", "Se", "Pt", "Te", "Se", "Pt", "Te", "Se", "Mo", "Se", "Se", "W", "Se", "Se", "W", "Se", "Se", "W", "Se", "Se", "Mo", "Se", "Se", "W", "Se", "Se", "W", "Se", "Se", "W", "Se", "Se", "Mo", "Se", "Se", "W", "Se", "Se", "W", "Se", "Se", "W", "Se", "Se", "Mo", "Se", "Se", "W", "Se", "Se", "W", "Se", "Se", "W", "Se"], "cell": [[13.524804, 0.0, 0.0], [6.762402, 11.712824, 0.0], [0.0, 0.0, 23.5506]], "positions": [[11.964669, 9.307705, 9.826459], [10.405114, 10.809515, 8.47301], [9.882823, 8.707347, 7.003397], [15.606549, 8.410498, 9.826067], [14.045773, 9.911366, 8.477503], [13.525659, 7.808693, 7.006603], [5.719233, 7.506298, 9.8246], [17.68422, 9.008919, 8.472716], [17.167634, 6.906911, 7.002399], [9.362056, 6.607095, 9.82494], [7.801844, 8.107014, 8.471772], [7.282636, 6.005077, 7.0], [13.010875, 5.710131, 9.820626], [11.443337, 7.209604, 8.475778], [10.922998, 5.107485, 7.002953], [3.129838, 4.804072, 9.821281], [15.087064, 6.306474, 8.475006], [14.567585, 4.20563, 7.003874], [6.763807, 3.905856, 9.825509], [5.202602, 5.406672, 8.473411], [4.684672, 3.305215, 7.00181], [10.402552, 3.012022, 9.817449], [8.844169, 4.506546, 8.472969], [8.320806, 2.404981, 7.002309], [14.049142, 2.103404, 9.80889], [12.485458, 3.606556, 8.470234], [11.963701, 1.501864, 7.005084], [4.164596, 1.194678, 9.819956], [2.604216, 2.702502, 8.470417], [2.081114, 0.59931, 7.00518], [7.799349, 0.304056, 9.824599], [6.242692, 1.800851, 8.474287], [12.485211, 11.412203, 7.004916], [18.197101, 11.114192, 9.815496], [9.881561, 0.902555, 8.471916], [16.125054, 10.511936, 7.004781], [8.319246, 10.201411, 9.816819], [-0.000853, -0.001592, 8.473977], [6.241943, 9.608698, 7.003686], [5.384756, 5.049309, 16.542099], [3.690434, 6.027003, 14.902596], [5.381953, 5.050647, 13.25688], [8.758836, 5.048209, 16.542177], [7.072017, 6.01823, 14.89983], [8.759712, 5.045067, 13.258765], [3.692415, 2.1238, 16.540501], [8.754099, 3.100429, 14.902195], [3.686584, 2.129661, 13.271665], [7.071798, 2.125498, 16.542854], [5.38907, 3.104064, 14.901389], [7.071539, 2.123137, 13.257928], [12.145116, 5.049904, 16.545929], [10.451426, 6.026753, 14.903413], [12.139813, 5.043951, 13.26647], [15.521963, 5.050867, 16.544976], [13.830674, 6.019373, 14.904157], [15.51451, 5.050755, 13.265791], [10.451432, 2.12119, 16.541462], [1.991884, 3.104907, 14.909525], [10.454467, 2.112786, 13.274276], [13.834302, 2.126379, 16.5506], [12.147953, 3.101371, 14.910285], [13.831378, 2.124528, 13.280604], [8.768153, 10.904568, 16.547606], [0.312389, 0.169818, 14.914403], [8.77002, 10.913444, 13.271745], [12.142544, 10.904828, 16.542973], [3.69361, 0.165308, 14.906194], [12.143048, 10.909956, 13.259852], [7.073275, 7.977434, 16.53814], [12.136345, 8.959745, 14.900846], [7.078235, 7.980999, 13.265254], [10.453981, 7.982055, 16.543237], [8.772278, 8.959492, 14.903841], [10.454291, 7.983305, 13.258365], [15.527273, 10.903588, 16.543775], [7.07395, 0.169691, 14.902492], [15.531835, 10.900879, 13.260147], [18.903607, 10.90253, 16.547574], [10.454042, 0.158209, 14.90748], [18.912718, 10.903738, 13.273887], [13.834005, 7.979421, 16.537178], [5.376091, 8.955638, 14.90421], [13.831717, 7.977708, 13.261925], [17.215507, 7.981249, 16.543379], [15.532231, 8.956959, 14.901107], [17.21776, 7.980762, 13.258867]]}}, "notes_on_the_results": {"warnings": ["One barrier is too near zero for this method to settle the type of alignment."]}, "run_times": ["r²SCAN+rVV10 relaxation of a free sheet in VASP, on 8×8 k-points (3 atoms): 278 s on 16 vCPUs (AMD EPYC).", "r²SCAN and HSE06 bands of a free sheet in VASP, on 12×12 k-points (3 atoms): 87 s on 16 vCPUs (Intel Xeon).", "r²SCAN bands of a free sheet with spin–orbit coupling in VASP, on 24×24 k-points (3 atoms): 518 s on 16 vCPUs (AMD EPYC).", "r²SCAN+rVV10 relaxation of a free sheet in VASP, on 5×5 k-points (12 atoms): 1,247 s on 16 vCPUs (Intel Xeon).", "r²SCAN and HSE06 bands of a free sheet in VASP, on 6×6 k-points (12 atoms): 261 s on 60 vCPUs (Intel Xeon).", "r²SCAN bands of a free sheet with spin–orbit coupling in VASP, on 6×6 k-points (12 atoms): 199 s on 60 vCPUs (Intel Xeon).", "r²SCAN+rVV10 search for the stack's spacing in VASP, on 2×2 k-points (87 atoms): 2,733 s on 60 vCPUs (AMD EPYC).", "r²SCAN+rVV10 relaxation of the stack in VASP, on 2×2 k-points (87 atoms): 2,690 s on 60 vCPUs (AMD EPYC).", "r²SCAN+rVV10 energy and dipole of the stack in VASP, on 2×2 k-points (87 atoms): 1,016 s on 60 vCPUs (AMD EPYC).", "r²SCAN+rVV10 energy and dipole of the stack's lower sheet in VASP, on 2×2 k-points (39 atoms): 368 s on 60 vCPUs (AMD EPYC).", "r²SCAN+rVV10 energy and dipole of the stack's upper sheet in VASP, on 2×2 k-points (48 atoms): 561 s on 60 vCPUs (Intel Xeon)."]}